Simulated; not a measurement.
{"material": "amorphous Ga₀.₈Sn₀.₂O₁.₆ on GaN", "family": "amorphous insulators on GaN and silicon carbide", "design": {"channel": "GaN", "host": "Ga", "guest": "Sn", "share": 0.2, "nitrogen": 0}, "what": "one cell of amorphous Ga₀.₈Sn₀.₂O₁.₆", "formula": "Ga36Sn9O72", "method": "Quenched from the melt with the learned potential PET-MAD, which also gave the vibrations, and relaxed with its cell in r²SCAN (our DFT code). The gap with vibrations is from one snapshot, so its difference from the gap at rest is noisy. A gap is at Γ. It passes over one filled level for every 20 anions, and up to as many empty ones that are spread over fewer than ten atoms. The optical permittivity is from r²SCAN in VASP.", "check_against_measurements": {"summary": "Barriers for holes were compared with 18 photoemission values from three groups, mostly of simple oxides on GaN. A change of insulator within one group's values was 0.63 eV off, against 1.03 eV for predicting no change, but among the metal oxides alone it was hardly better than predicting no change. Barriers for electrons failed the same check (1.6 eV off, no better than no change), and oxynitrides, the interface's own dipole and the other properties are unchecked.", "properties": {"barrier for holes": {"bar": "missed, with an error in a change of 0.63 eV, where 0.5 was allowed and predicting no change gives 1.03", "least_change_taken_as_resolved": "0.65 eV"}}, "failed": {"barrier for electrons": "an error in a change of 1.63 eV, against a bar of 0.50 and 1.60 for predicting no change"}}, "known_limit": "Against 12 measured cases on GaN and SiC, ten of this method's conduction edges were within about 0.8 eV, as often high as low. MgO's was about 3 eV too low, and that of an oxide of Al and Ti 1.5 eV too high. So a change in the barrier for electrons between insulators was no better than predicting none.", "caveats": ["By our own rule, a cell is partly crystallised if its cations' strongest Bragg peak is over half a perfect crystal's. Glassy ones have 0.15 to 0.4 of it, and some lie between.", "The hybrid's gaps of these glasses can miss those of real films by about 2 eV either way. Silica's is 9.9 eV against a measured 8.9 (Afanas'ev and Stesmans, 2000), and MgO's barriers on GaN are 2.3 eV for holes and 0.1 for electrons, against a measured 1.2 and 2.8 (Supardan and colleagues, 2019)."], "quench_ps": 15.0, "partly_crystallised": false, "density_g_cm3": 5.428, "optical_permittivity_zz": 3.656, "gap_ev": {"r2scan": 2.232, "hse06": 3.339, "dielectric_dependent_pbe0": 4.308, "dielectric_dependent_pbe0_with_vibrations": 4.197}, "cations": {"Ga": {"anions_around": 4.694, "median_bond_angstrom": 1.898}, "Sn": {"anions_around": 5.556, "median_bond_angstrom": 2.051}}, "largest_force_left_ev_angstrom": 0.054, "structure_from_learned_potential": {"lattice_angstrom": [[11.329, 0.0, 0.0], [0.0, 11.329, 0.0], [0.0, 0.0, 11.329]], "sites_fractional": [["O", 0.3853, 0.1854, 0.6267], ["Ga", 0.7775, 0.7199, 0.1044], ["O", 0.635, 0.1596, 0.0673], ["O", 0.7364, 0.0501, 0.8896], ["Ga", 0.8222, 0.9322, 0.8105], ["O", 0.9123, 0.6285, 0.111], ["Ga", 0.9291, 0.5331, 0.4537], ["O", 0.0354, 0.9423, 0.5106], ["O", 0.3866, 0.9183, 0.5467], ["Ga", 0.0718, 0.7851, 0.4943], ["O", 0.2085, 0.3116, 0.2106], ["O", 0.6352, 0.6676, 0.036], ["O", 0.3593, 0.5664, 0.5446], ["O", 0.5284, 0.1657, 0.835], ["O", 0.4612, 0.7463, 0.1924], ["O", 0.7939, 0.6119, 0.5774], ["O", 0.2143, 0.3774, 0.6445], ["O", 0.5411, 0.9479, 0.3584], ["Ga", 0.677, 0.9087, 0.2766], ["Ga", 0.8983, 0.626, 0.7038], ["O", 0.2006, 0.8074, 0.8392], ["O", 0.5658, 0.863, 0.891], ["O", 0.4761, 0.4052, 0.6966], ["O", 0.5761, 0.9758, 0.6944], ["O", 0.3635, 0.7973, 0.98], ["Ga", 0.9549, 0.2702, 0.522], ["Sn", 0.9682, 0.2421, 0.0557], ["O", 0.7735, 0.7855, 0.7658], ["Ga", 0.6764, 0.1096, 0.6686], ["Ga", 0.4697, 0.1388, 0.1029], ["O", 0.7267, 0.7583, 0.261], ["Ga", 0.7031, 0.4335, 0.3999], ["O", 0.4613, 0.1718, 0.267], ["Ga", 0.149, 0.9147, 0.2203], ["Ga", 0.2676, 0.9292, 0.9463], ["O", 0.9836, 0.7661, 0.6533], ["O", 0.8952, 0.0702, 0.0907], ["Ga", 0.977, 0.9221, 0.037], ["O", 0.6039, 0.9277, 0.125], ["Sn", 0.6559, 0.4367, 0.7139], ["O", 0.8129, 0.8634, 0.0315], ["O", 0.3678, 0.3394, 0.4284], ["O", 0.3293, 0.9999, 0.7967], ["Ga", 0.4549, 0.6198, 0.2994], ["O", 0.3999, 0.7384, 0.3994], ["Ga", 0.9065, 0.0989, 0.2694], ["O", 0.6216, 0.0993, 0.5126], ["Ga", 0.404, 0.8655, 0.2987], ["O", 0.6298, 0.3989, 0.543], ["Ga", 0.0919, 0.0822, 0.4349], ["Ga", 0.4206, 0.2671, 0.7615], ["O", 0.1517, 0.6348, 0.1017], ["O", 0.1, 0.2709, 0.4329], ["O", 0.1508, 0.7792, 0.3347], ["O", 0.207, 0.1053, 0.5412], ["Ga", 0.2062, 0.4093, 0.8192], ["Ga", 0.5178, 0.8023, 0.0445], ["O", 0.3713, 0.5035, 0.2166], ["O", 0.6026, 0.7782, 0.5507], ["O", 0.8172, 0.0225, 0.6693], ["O", 0.4237, 0.7424, 0.7172], ["O", 0.4105, 0.5804, 0.9565], ["Ga", 0.0504, 0.792, 0.7983], ["Sn", 0.0341, 0.5403, 0.9917], ["O", 0.2116, 0.4481, 0.9935], ["O", 0.0447, 0.4156, 0.854], ["O", 0.9955, 0.8426, 0.1818], ["Sn", 0.6797, 0.2309, 0.9112], ["O", 0.5486, 0.5276, 0.3892], ["O", 0.002, 0.41, 0.1038], ["Ga", 0.4862, 0.0042, 0.8523], ["Ga", 0.3686, 0.7445, 0.5581], ["Ga", 0.7278, 0.0097, 0.0503], ["O", 0.6227, 0.4015, 0.9019], ["O", 0.8529, 0.278, 0.9266], ["O", 0.9477, 0.7054, 0.4124], ["O", 0.6102, 0.5989, 0.7837], ["O", 0.2982, 0.9668, 0.2492], ["O", 0.2028, 0.7282, 0.5748], ["Ga", 0.2428, 0.2866, 0.0342], ["Ga", 0.5704, 0.5531, 0.9382], ["Ga", 0.3651, 0.3296, 0.2575], ["Sn", 0.0346, 0.6767, 0.2427], ["O", 0.9422, 0.2523, 0.2335], ["O", 0.8264, 0.4736, 0.7543], ["O", 0.1201, 0.1898, 0.9994], ["Sn", 0.6145, 0.1612, 0.3488], ["O", 0.2339, 0.5699, 0.7821], ["O", 0.1438, 0.9426, 0.0502], ["O", 0.9728, 0.2405, 0.6744], ["O", 0.7135, 0.2556, 0.7318], ["O", 0.7442, 0.0604, 0.2701], ["O", 0.049, 0.5128, 0.3313], ["O", 0.9804, 0.6506, 0.8587], ["Ga", 0.8787, 0.9789, 0.5287], ["Ga", 0.3198, 0.034, 0.6386], ["Ga", 0.551, 0.9385, 0.5261], ["Ga", 0.9191, 0.3415, 0.7815], ["O", 0.0634, 0.0458, 0.2822], ["O", 0.7884, 0.562, 0.354], ["O", 0.2981, 0.2852, 0.8625], ["O", 0.4081, 0.0284, 0.0041], ["O", 0.9742, 0.9208, 0.8686], ["O", 0.3966, 0.2856, 0.0906], ["O", 0.8629, 0.3829, 0.4634], ["Ga", 0.3281, 0.6971, 0.8469], ["Ga", 0.3005, 0.5553, 0.0791], ["O", 0.0211, 0.5358, 0.5951], ["O", 0.9127, 0.122, 0.4464], ["Ga", 0.067, 0.3587, 0.2746], ["Sn", 0.1957, 0.5519, 0.6087], ["Ga", 0.4678, 0.4457, 0.5181], ["Ga", 0.2578, 0.2643, 0.5324], ["Sn", 0.6019, 0.7725, 0.7362], ["Sn", 0.7557, 0.7166, 0.4421], ["O", 0.7736, 0.8944, 0.44], ["O", 0.6707, 0.3128, 0.3018]]}, "structure_after_r2scan": {"lattice_angstrom": [[11.354, 0.109, 0.078], [0.109, 11.346, -0.131], [0.078, -0.131, 11.237]], "sites_fractional": [["O", 0.3845, 0.1823, 0.6223], ["Ga", 0.778, 0.7205, 0.1018], ["O", 0.6356, 0.1624, 0.0664], ["O", 0.7381, 0.0484, 0.8894], ["Ga", 0.8254, 0.9287, 0.8074], ["O", 0.9118, 0.6273, 0.1112], ["Ga", 0.9278, 0.5367, 0.4572], ["O", 0.0325, 0.9443, 0.5099], ["O", 0.3861, 0.9152, 0.548], ["Ga", 0.07, 0.7861, 0.4973], ["O", 0.2081, 0.3118, 0.2097], ["O", 0.6371, 0.6701, 0.0334], ["O", 0.3593, 0.5652, 0.5482], ["O", 0.5366, 0.161, 0.8241], ["O", 0.4645, 0.7456, 0.1932], ["O", 0.799, 0.6155, 0.5748], ["O", 0.2155, 0.3779, 0.6451], ["O", 0.5382, 0.9449, 0.3604], ["Ga", 0.6752, 0.9106, 0.2757], ["Ga", 0.8914, 0.635, 0.7091], ["O", 0.2032, 0.8079, 0.8397], ["O", 0.567, 0.8631, 0.8911], ["O", 0.4783, 0.4007, 0.6966], ["O", 0.5774, 0.9674, 0.6935], ["O", 0.3652, 0.8008, 0.9817], ["Ga", 0.9544, 0.274, 0.521], ["Sn", 0.9707, 0.2411, 0.0536], ["O", 0.7746, 0.7798, 0.7669], ["Ga", 0.671, 0.1071, 0.6747], ["Ga", 0.4729, 0.1387, 0.105], ["O", 0.7266, 0.7601, 0.259], ["Ga", 0.7047, 0.4357, 0.3959], ["O", 0.4635, 0.1718, 0.2698], ["Ga", 0.148, 0.9123, 0.221], ["Ga", 0.2679, 0.9314, 0.9463], ["O", 0.9832, 0.7692, 0.6556], ["O", 0.896, 0.072, 0.0891], ["Ga", 0.9772, 0.922, 0.038], ["O", 0.6013, 0.9326, 0.125], ["Sn", 0.657, 0.4338, 0.7144], ["O", 0.8134, 0.8641, 0.0336], ["O", 0.366, 0.3393, 0.4285], ["O", 0.3288, 0.0001, 0.7962], ["Ga", 0.4556, 0.6178, 0.2971], ["O", 0.3981, 0.7348, 0.4008], ["Ga", 0.905, 0.1023, 0.2682], ["O", 0.6181, 0.1002, 0.5169], ["Ga", 0.4019, 0.8632, 0.3038], ["O", 0.6321, 0.4034, 0.5413], ["Ga", 0.0898, 0.0823, 0.4353], ["Ga", 0.4239, 0.2639, 0.7576], ["O", 0.1503, 0.6357, 0.1003], ["O", 0.1004, 0.2705, 0.4319], ["O", 0.149, 0.7777, 0.3357], ["O", 0.2042, 0.1047, 0.5418], ["Ga", 0.209, 0.4075, 0.8186], ["Ga", 0.5184, 0.8051, 0.0455], ["O", 0.3673, 0.5043, 0.2165], ["O", 0.6043, 0.7735, 0.5485], ["O", 0.8143, 0.0202, 0.67], ["O", 0.4249, 0.7408, 0.7183], ["O", 0.41, 0.5804, 0.9573], ["Ga", 0.0547, 0.7892, 0.7994], ["Sn", 0.0349, 0.5397, 0.9918], ["O", 0.2133, 0.4456, 0.9933], ["O", 0.0464, 0.4157, 0.853], ["O", 0.9956, 0.842, 0.1814], ["Sn", 0.6835, 0.2311, 0.9112], ["O", 0.5453, 0.5186, 0.3821], ["O", 0.0024, 0.4095, 0.1022], ["Ga", 0.485, 0.003, 0.8513], ["Ga", 0.3659, 0.7428, 0.561], ["Ga", 0.7277, 0.011, 0.051], ["O", 0.6236, 0.4014, 0.9042], ["O", 0.855, 0.278, 0.9264], ["O", 0.9454, 0.7091, 0.4127], ["O", 0.6084, 0.5977, 0.7836], ["O", 0.2945, 0.9636, 0.2563], ["O", 0.201, 0.7285, 0.5774], ["Ga", 0.2451, 0.2839, 0.0327], ["Ga", 0.5703, 0.5539, 0.9397], ["Ga", 0.3627, 0.3331, 0.2573], ["Sn", 0.0326, 0.6776, 0.2438], ["O", 0.9429, 0.254, 0.233], ["O", 0.8252, 0.4767, 0.7545], ["O", 0.1236, 0.1887, 0.995], ["Sn", 0.6138, 0.1639, 0.3542], ["O", 0.2337, 0.57, 0.7857], ["O", 0.1435, 0.9435, 0.0517], ["O", 0.9738, 0.2413, 0.6726], ["O", 0.7168, 0.2559, 0.7306], ["O", 0.743, 0.0604, 0.2695], ["O", 0.0482, 0.5149, 0.3308], ["O", 0.9818, 0.6524, 0.8603], ["Ga", 0.8758, 0.9832, 0.5248], ["Ga", 0.3165, 0.0346, 0.6379], ["Ga", 0.5505, 0.9357, 0.5267], ["Ga", 0.9201, 0.3453, 0.7817], ["O", 0.0611, 0.0456, 0.2815], ["O", 0.7869, 0.564, 0.3516], ["O", 0.301, 0.2816, 0.8605], ["O", 0.4075, 0.0336, 0.0031], ["O", 0.9748, 0.9197, 0.8691], ["O", 0.3982, 0.2852, 0.0911], ["O", 0.8646, 0.3865, 0.4606], ["Ga", 0.3298, 0.6963, 0.8491], ["Ga", 0.2989, 0.554, 0.0789], ["O", 0.0225, 0.5375, 0.5957], ["O", 0.9088, 0.1255, 0.446], ["Ga", 0.0652, 0.3598, 0.274], ["Sn", 0.1948, 0.5523, 0.611], ["Ga", 0.468, 0.444, 0.5176], ["Ga", 0.2562, 0.2623, 0.5302], ["Sn", 0.6024, 0.7702, 0.7352], ["Sn", 0.7555, 0.7196, 0.4403], ["O", 0.7686, 0.8977, 0.4414], ["O", 0.6786, 0.3077, 0.3023]]}, "run_times": ["r²SCAN and HSE06 on the channel's crystal in our DFT code (4 atoms): 11 s on 16 vCPUs (Intel Xeon).", "melt, quench and vibrations of the glass with PET-MAD, 6 runs (117 atoms): 2,495 to 3,438 s each on 4 vCPUs (AMD EPYC).", "r²SCAN relaxation of the glass in our DFT code, 6 runs (117 atoms): 201 to 480 s each on 16 vCPUs (AMD EPYC, Intel Xeon).", "levels of the glass in our DFT code, once with HSE06 and twice with dielectric-dependent PBE0, 6 runs (117 atoms): 393 to 730 s each on 16 vCPUs (AMD EPYC, Intel Xeon).", "melt and quench of the insulator on the channel with PET-MAD, 10 runs (307 atoms): 1,195 to 2,405 s each on 16 vCPUs (AMD EPYC, Intel Xeon).", "r²SCAN relaxation of the stack in our DFT code, 10 runs (397 atoms): 407 to 782 s each on 16 vCPUs (AMD EPYC, Intel Xeon)."]}